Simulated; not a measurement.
{"formula": "Ba2MnAs2", "space_group": "Ibam", "property": "lattice thermal conductivity", "of": {"temperature_K": 600}, "method": {"name": "the phonons' Boltzmann equation with three-phonon, four-phonon and isotope scattering but none by spins, and wave-like tunnelling between branches, on forces from r²SCAN+rVV10", "program": "The DFT code, phono3py 4.13 and FourPhonon 1.3, with our own scripts for the force constants", "known_error": "In our test of r²SCAN near 300 K on 7 crystals with such strongly damped phonons, it was typically a factor of 1.4 from the measured value, and mostly too low. None of those was a metal or a magnet, or held hydrogen."}, "notes": ["The crystal is taken as perfectly ordered, and any mixing of its elements on one kind of site, as in a solid solution, would usually lower the conductivity, and greatly if their masses differ widely.", "The conductivity is a mean over directions, for the perfect lattice as it is at 0 K, whether or not that survives to this temperature.", "The force constants were fitted to the forces in 64 randomly displaced supercells, with Born charges found by perturbation theory with PBEsol+U, on the crystal as relaxed in that, with a U of 3.9 eV on Mn.", "The strongest bonds set the cubic forces' share, which says little of a loosely held atom.", "The carriers' medians are weighted by the heat that each mode carries, and that of the free path needn't be the product of the other two. These medians follow whichever modes still carry the heat, so more scattering can raise them.", "Branches are counted from the lowest at each wavevector.", "The phonons' mesh has 990 wavevectors, and a listed mode's share of the heat is that of all its equivalent wavevectors together. The modes nearest Γ also stand for the longer waves that the mesh misses, so their shares, and those of the lowest frequencies, depend on the mesh.", "Tunnelling between branches is in the conductivity, and is left out of the shares of the heat and of the medians.", "The heat capacity and the diffusivity too are the vibrations' alone.", "Wavevectors q are in the reciprocal axes of the conventional cell. After ≡ comes the shortest equivalent one.", "The remaining notes are on the crystal's structure and ground state.", "Without a U, the gap in r²SCAN+rVV10 of a compound with moments on an open d shell can be several times too narrow.", "r²SCAN+rVV10 can choose the wrong magnetic order, or give one to a crystal that really has none."], "caution": "Some of these results are doubtful; see the notes after them.", "structure": {"cell": {"a": 6.999, "b": 13.451, "c": 6.474}, "sites": [["Ba", "8j", 0.1846, 0.3579, 0], ["Mn", "4a", 0, 0, 0.25], ["As", "8j", 0.2025, 0.1069, 0]], "relaxed_in": "r²SCAN+rVV10", "starting_structure": "a calculated one from the Alexandria database"}, "values": {"conductivity_W_per_m_K": 0.96, "conductivity_by_axis_W_per_m_K": {"a": 0.87, "b": 0.72, "c": 1.3}, "isotopically_pure_conductivity_W_per_m_K": 0.96, "conductivity_in_100_nm_grains_W_per_m_K": 0.81, "conductivity_by_axis_within_one_100_nm_grain_W_per_m_K": {"a": 0.72, "b": 0.59, "c": 1.1}, "frequency_below_which_heat_is_carried_in_100_nm_grains_cm-1": {"50%": 41, "90%": 94}, "percent_of_heat_by_the_lowest_three_branches_in_100_nm_grains": 67, "lattice_thermal_diffusivity_mm2_per_s": 0.71, "isochoric_heat_capacity_MJ_per_m3_K": 1.35, "heat_carriers": {"median_free_path_nm": 12, "median_speed_km_per_s": 1.8, "median_lifetime_ps": 5.3, "percent_of_heat_capacity_that_carries_half_the_heat": 1.3}, "frequency_below_which_heat_is_carried_cm-1": {"50%": 36, "90%": 90}, "percent_of_heat_by_frequency_cm-1": {"0 to 20": 24, "20 to 40": 33, "40 to 60": 18, "60 to 80": 11, "80 to 100": 8, "100 to 120": 3, "over 120": 4}, "percent_of_heat_by_branch": {"1": 26, "2": 25, "3": 22, "4": 2, "5": 1, "6": 2, "7 to 30": 21}, "modes_that_carry_the_most_heat": [{"branch": 3, "at": "q = (1/9, 1/5, 1/11)", "equivalent_wavevectors": 8, "frequency_cm-1": 30, "speed_km_per_s": 3.4, "lifetime_ps": 12, "percent_of_heat": 2.7}, {"branch": 3, "at": "q = (0, 0, 1/11)", "equivalent_wavevectors": 2, "frequency_cm-1": 19, "speed_km_per_s": 4.0, "lifetime_ps": 22, "percent_of_heat": 2.0}, {"branch": 3, "at": "q = (0, 1/5, 1/11)", "equivalent_wavevectors": 4, "frequency_cm-1": 24, "speed_km_per_s": 3.4, "lifetime_ps": 15, "percent_of_heat": 1.8}, {"branch": 1, "at": "q = (0, 1/5, 0)", "equivalent_wavevectors": 2, "frequency_cm-1": 8, "speed_km_per_s": 1.6, "lifetime_ps": 110, "percent_of_heat": 1.8}, {"branch": 3, "at": "q = (1/9, 0, 1/11)", "equivalent_wavevectors": 4, "frequency_cm-1": 26, "speed_km_per_s": 3.6, "lifetime_ps": 12, "percent_of_heat": 1.8}, {"branch": 1, "at": "q = (0, 0, 1/11)", "equivalent_wavevectors": 2, "frequency_cm-1": 8, "speed_km_per_s": 1.8, "lifetime_ps": 96, "percent_of_heat": 1.7}, {"branch": 3, "at": "q = (1/9, 1/5, 0)", "equivalent_wavevectors": 4, "frequency_cm-1": 26, "speed_km_per_s": 3.4, "lifetime_ps": 12, "percent_of_heat": 1.5}, {"branch": 1, "at": "q = (1/9, 0, 0)", "equivalent_wavevectors": 2, "frequency_cm-1": 10, "speed_km_per_s": 1.8, "lifetime_ps": 67, "percent_of_heat": 1.5}], "heat_capacity_weighted_anharmonic_linewidth_percent_of_frequency": 4.4, "cubic_forces_at_classical_thermal_displacements_percent_of_harmonic": 27, "four_phonon_percent_of_heat_carrying_phonons_scattering": 11, "tunnelling_percent_of_conductivity": 15}, "ground_state": {"method": "r²SCAN+rVV10", "program": "dft", "energy_above_hull_meV_per_atom": 0, "magnetic_order": "antiferromagnetic"}, "notes_on_the_results": {"notes": ["The forces are those of the antiferromagnetic state that was calculated, at 0 K. Its spins then have less symmetry than the crystal, so the fit averages the force constants over their domains, and misses the harmonic forces by 0.6%. Heat that the spins carry is left out, and so is their scattering of phonons. That scattering would lower the lattice's part, above all where the spins are disordered. In our test at 300 K, MnF₂, MnO and MnTe, and NiO and Fe₂O₃ with a U, came out at 0.7 to 1.4 times their measured conductivities, but Cr₂O₃ at 3.4 times.", "The conductivity would be 12% higher without four-phonon scattering, and unchanged in the relaxation-time approximation.", "Our own correction for the longest sound waves, which phono3py's mesh samples poorly, gives 9% of the conductivity.", "The grains' walls are taken to scatter every phonon. The conductivity in grains includes 0.14 W/(m K) of tunnelling, which was calculated again with the walls' scattering added to the modes' widths. The values by axis within one grain include tunnelling.", "Tunnelling isn't calculated again for the mean values without four-phonon scattering and with one isotope of each element, but is held at 0.14 W/(m K).", "By the fitted force constants, the lowest optical mode at Γ is 66 cm⁻¹, moving the atoms mostly along b, with 87% of its kinetic energy on Ba; and the lowest mode of the waves that double the cell, at the zone-boundary point q = (0, 0, 1) ≡ (0, 1, 0), is 28 cm⁻¹, moving the atoms mostly along a, with 44% of its kinetic energy on Ba, 42% on As and 14% on Mn. Under 40 cm⁻¹ the fit can be off by tens of cm⁻¹, and can hide a weak instability. A mode can be low because its atoms are heavy, so these shares needn't show which atom is held most loosely.", "At 600 K its phonons are strongly damped. Heat then also shifts their frequencies, which is left out, and can change the value by a third or more.", "A separate calculation of its harmonic spectrum, by frozen waves, found no imaginary mode at its own wavevectors."]}, "run_times": {"this_property": ["Drawing of randomly displaced supercells: 2 s on 4 vCPUs (Intel Xeon).", "r²SCAN+rVV10 single point, 68 runs (spin-polarised): from 29 s (60 atoms, 6 k-points) to 3.0 min (100 atoms, 2×2×2 k-mesh) on 16 vCPUs (AMD EPYC), summing to 85 min.", "PBEsol+U single point (20 atoms, 25 k-points, spin-polarised): 22 s on 4 vCPUs (AMD EPYC).", "PBEsol+U single point, 2 runs (20 atoms, spin-polarised): 15 s (64 k-points) and 26 s (120 k-points) on 16 vCPUs (AMD EPYC).", "PBEsol+U relaxation (20 atoms, 50 k-points, spin-polarised, 5 steps): 22 s on 16 vCPUs (AMD EPYC).", "PBEsol+U single point with band energies, 2 runs (20 atoms, 64 k-points, spin-polarised): 16 s (bands at 5 k-points) and 63 s (bands at 89 k-points) on 16 vCPUs (AMD EPYC).", "PBEsol+U DFPT permittivity and Born charges with their ground state (20 atoms, 64 k-points, further k-points of its own for the field's response, spin-polarised): 8.8 min on 16 vCPUs (AMD EPYC).", "phono3py and FourPhonon, phonon Boltzmann transport with three-phonon scattering and randomly sampled four-phonon processes, after a fit of force constants to given forces (10 atoms, 990 three-phonon q-points): 4.3 min on 16 vCPUs (AMD EPYC).", "Together these used 27 vCPU-hours."]}}